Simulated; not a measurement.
{"formula": "ScWN3", "space_group": "P2_1/m", "property": "point defect", "of": {"defect": "W on N's site", "site": ["N", "2e", 0.783, 0.25, 0.759]}, "method": {"name": "r²SCAN supercell at one k-point, searched from several starting structures in PBEsol, corrected for its size, and set against HSE06's band edges", "program": "VASP 6.6.1, with our DFT code for the band edges and the permittivity, and pydefect 0.10.1 for the correction"}, "notes": ["Each charge's spin was chosen at a k-point that splits degenerate levels, and in PBEsol unless another came close there, so a higher one may be the true one. Only the nearest neighbours are listed, so longer bonds may be left out. HSE06 often makes so wide a gap too narrow, by a few tenths of an eV or, in the widest, by over 2 eV, so levels may lie further from one edge or both than is given, and one just inside the true gap may be missed. The edges' error also passes into the formation energies of charged states, and of those with a shallow or localised carrier.", "The remaining notes are on the crystal's structure and ground state.", "The gap in r²SCAN is typically 20 to 30% too narrow, by our tests."], "caution": "Some of these results are doubtful; see the notes after them.", "values": {"host_band_gap_eV": 2.58, "stable_charges": [1, 0], "further_charges_may_be_stable": true, "transition_levels": [{"charges": "+1/0", "above_valence_band_eV": null, "below_conduction_band_eV": null}], "formation_energy_with_fermi_level_at_valence_band_top_eV": {"+1": 4.89, "0": null}, "formation_energy_with_fermi_level_in_mid_gap_eV": 6.18, "growth_for_these_energies": {"chemical_potentials_from_elements_at_0_K_eV": {"W": -1.4, "N": 0.0}, "in_equilibrium_with": ["solid W₂N₃ from the Materials Project"]}}, "structure": {"cell": {"a": 5.319, "b": 3.466, "c": 7.907, "beta": 107.91}, "sites": [["Sc", "2e", 0.0291, 0.25, 0.3276], ["W", "2e", 0.4823, 0.25, 0.8165], ["N", "2e", 0.2062, 0.25, 0.606], ["N", "2e", 0.6291, 0.25, 0.1129], ["N", "2e", 0.783, 0.25, 0.759]], "relaxed_in": "r²SCAN", "starting_structure": "a calculated one from the Open Quantum Materials Database"}, "ground_state": {"method": "r²SCAN", "program": "our DFT code", "energy_above_hull_meV_per_atom": 4, "magnetic_order": "none"}, "notes_on_the_results": {"notes": ["Charges from +2 to −1 were calculated, in a supercell of 80 atoms whose images lie 10.6 Å apart. There, at one mean-value k-point, away from Γ, VASP relaxed 17 defect structures with PBEsol, and then, with r²SCAN, the best at each charge that the defect held. A relaxation stops, often at its first step in the second functional, once it is predicted to gain under 4 meV more in the first or 8 meV in the second, and that gain is counted. One that runs out of steps may have up to 50 meV left. The size correction (after Kumagai and Oba) uses a static permittivity of 14 to 24 by axis. Of three sites it is on the one that is lowest at a charge of +1, by 4.14 and 4.37 eV in PBEsol. Its other charges were started only there, and on another site its levels may differ.", "Aligned by the mean electrostatic potential, HSE06's valence-band top lies 0.43 eV below r²SCAN's, and its conduction-band bottom 0.34 eV above r²SCAN's, whose gap is 1.81 eV with the supercell's settings. These values leave out spin–orbit coupling, which hardly changes the ground state's gap. Unless it is said below, a deep level stays put while those edges move, so its depth changes by that edge's shift.", "The level (+1/0) isn't given: a further electron may well be held like the one before it, but this method can't show how deeply. It isn't known whether the defect can turn negative. At a charge of +1 the electron has a wide orbital made of the band's own states, so that electron's energy is counted from the conduction-band bottom, and moves with it from r²SCAN to HSE06.", "At a charge of +1, with two unpaired electrons and 44% of the atoms' spin on one W, it has 3 N at 2.02 Å, where N had 1 W at 1.79 Å and 2 Sc at 2.21 Å (of which 2 Sc are now 2.88 Å away and 1 W is now 2.73 Å away), and lies 1.9 Å off the site.", "By these energies the crystal can't form from N₂ at 1000 K and 1 bar (−1.03 eV for N), so, of the growths that its competing phases allow, the one that needs the least of that gas is taken, whether or not it is the best. These energies put the crystal 3 meV per atom above its competing phases of other formulas, which is within the functional's error, so it is taken as level with them, which narrows the chemical potentials' range or fixes them.", "Where W has a partly filled d or f shell, its levels are less sure, since r²SCAN misplaces such a shell. The spin isn't settled, since with no unpaired electrons the charge of +1 lies only about 0.01 eV higher than with two.", "These further numbers aren't settled. By r²SCAN's own states, at +1, 0 and −1, (+1/0) lies 1.78 eV inside the conduction band. A carrier in a wide orbital is counted from its band edge there, and moves with it from r²SCAN to HSE06. The energy of so spread an electron depends on the cell. At its one k-point, the perfect crystal's lowest empty level lies 0.34 eV above the conduction-band bottom.", "A separate search, for the crystal's doping limits, found this defect lower, with a formation energy at the valence-band top of −3.39 eV at a charge of +8, −3.77 eV at +7, −4.04 eV at +6, −3.08 eV at +5, −1.84 eV at +4, 0.60 eV at +3, 2.63 eV at +2, 4.64 eV at +1 and 8.88 eV at −1, though perhaps on another site. So a stable charge or a level may be missing or wrong here.", "These numbers aren't settled, and are only for information. With the Fermi level at the valence-band top, the formation energy came out at 7.45 eV or less at a charge of 0. A bound isn't a run's energy, but that of the next charge with a weakly bound carrier added.", "With the Fermi level at the valence-band top, the formation energy is 11.71 eV at a charge of −1. By these runs that charge is never stable, and in a larger cell the defect may not keep it."], "on_the_method": {"known_error": "This sort of defect wasn't checked systematically, but donors' levels deeper than 0.1 eV were 0.4 eV from measured ones on average, and anion vacancies' 0.6 eV; formation energies were 0.5 eV off for Schottky and Frenkel pairs, nearly all in halides, and a like calculation of neutral oxygen vacancies was 0.8 eV off."}}, "run_times": {"this_property": ["Our DFT code, r²SCAN single point (10 atoms, 72 k-points): 7 s on 4 vCPUs (AMD EPYC).", "Our DFT code, HSE06 single point with band energies (10 atoms, 72 k-points, bands at 4 k-points): 72 s on 16 vCPUs (AMD EPYC).", "Our DFT code, r²SCAN single point with band energies (10 atoms, 150 k-points, bands at 4 k-points): 8 s on 4 vCPUs (AMD EPYC).", "Our DFT code, r²SCAN DFPT Γ-point phonons, permittivity and Born charges with their ground state (10 atoms, 120 k-points, further k-points of its own for the field's response): 31 s on 16 vCPUs (AMD EPYC).", "pydefect, finite-size charge corrections, 17 runs: 2 to 3 s each on 4 vCPUs, summing to 40 s.", "Its runs, timed or not, include those on the perfect crystal, and any on an element, but not those behind its hull of competing phases."]}}